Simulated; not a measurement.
{"formula": "CrMnAl24", "space_group": "C2/m", "property": "altermagnetism and spin splitting", "method": {"name": "r²SCAN", "program": "dft", "known_error": "Its classing of a given order agreed with a second analysis for all 137 antiferromagnets in our tests, so it is as sure as the calculated order and structure."}, "notes": ["In the calculated order, spins are opposed in all of the Cr–Mn pairs at 6.46 Å and in all of the Cr–Cr pairs at 6.46 Å. The real crystal's pattern can be another.", "The remaining notes are on the crystal's structure and ground state.", "r²SCAN puts the magnetic metals Cr, Fe and Co too low in energy beside many of their compounds, so one that has been made can seem unstable, most of all where that element is among its competing phases.", "r²SCAN can give a metal moments that are too large, or that the real one lacks, and can choose the wrong order."], "structure": {"cell": {"a": 10.559, "b": 7.459, "c": 10.549, "beta": 89.97}, "sites": [["Cr", "2a", 0, 0, 0], ["Mn", "2d", 0, 0.5, 0.5], ["Al", "4i", 0.058, 0, 0.245], ["Al", "4i", 0.2444, 0, 0.0585], ["Al", "4i", 0.2545, 0, 0.4412], ["Al", "4i", 0.4408, 0, 0.2549], ["Al", "8j", 0.093, 0.196, 0.5931], ["Al", "8j", 0.0933, 0.3036, 0.0932], ["Al", "8j", 0.1516, 0.1866, 0.8484], ["Al", "8j", 0.1522, 0.3138, 0.3477]], "relaxed_in": "r²SCAN", "starting_structure": "a calculated one from the Materials Project"}, "values": {"is_altermagnet": false, "largest_spin_moment_within_a_sphere_μB": 2.01}, "ground_state": {"method": "r²SCAN", "program": "dft", "energy_above_hull_meV_per_atom": 11, "magnetic_order": "antiferromagnetic"}, "notes_on_the_results": {"notes": ["It isn't an altermagnet, since a translation takes one spin's atoms to the other's, which makes the two spins' bands the same at every k-point. None of the orders that were searched is one."]}}